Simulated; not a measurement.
{"formula": "Cu2NiIrO6", "space_group": "P1", "property": "relaxed structure and formation energy", "method": {"name": "r²SCAN+U (U = 3 eV on Cu and 2.4 eV on Ni)", "program": "dft", "known_error": "On oxides, oxysalts and halides of mono- and divalent Cu in our tests, each left out of the fit of its elements' energies, it missed measured formation enthalpies by 0.02 eV per atom on average. Its competing phases and elements may have used any of our builds. Put on one zero, their energies agreed within 0.13 meV per atom in nine of ten, but about one magnetic run in fifty ended in another state."}, "notes": ["A learned potential took the relaxation's first steps, and DFT finished it. No distortion of lower symmetry was looked for, except any that an order of spins or orbitals brings, so the crystal may be unstable against one.", "The values with spin–orbit coupling rest on a further run, with no atom moved and the spins started along c. All the others leave it out.", "The hull is built from a list of measured and predicted phases of these elements, in the same method. Most of those were relaxed by a learned potential and then loosely by DFT, which in a few left the potential's cell as it was.", "The energies of the metals with a U, and of O₂, F₂ and Cl₂, each have a shift that is fitted to measured formation enthalpies.", "A label such as Cu1 counts that element's sites, in the structure's order.", "The formation energy is relative to Cu's fitted energy, Ni's fitted energy, fcc Ir and O₂'s fitted energy.", "Our list of phases has no other structure of this formula, so none was compared.", "Its gap is called direct or indirect in the zone of the magnetic cell, which is twice as large as the crystal's primitive cell and folds its bands.", "Its two gaps alone don't show whether spin–orbit coupling has inverted the bands.", "With spin–orbit coupling a gap in r²SCAN+U is usually too narrow, unless the bands are inverted, so it needn't be nearer the real one than the gap without.", "The magnetic orders were compared without spin–orbit coupling, which is strong on Ir, and can change which is lowest.", "r²SCAN+U can choose the wrong magnetic order, or give one to a crystal that really has none.", "Where Cu is beyond divalent, the gap and the moments can be false: r²SCAN with a U gave both to LaCuO₃, whose films are paramagnetic metals (Wang et al., arXiv:2504.07369, 2025).", "With a U, an order of the d orbitals can distort a crystal far more than it really does."], "caution": "Some of these results are doubtful; see the notes after them.", "structure": {"cell": {"a": 5.013, "b": 5.122, "c": 5.355, "alpha": 63.68, "beta": 62.19, "gamma": 61.14}, "sites": [["Cu", "1a", 0, 0, 0], ["Cu", "1a", 0.4943, 0.5117, 0.4845], ["Ni", "1a", 0.6987, 0.7095, 0.8732], ["Ir", "1a", 0.1964, 0.2046, 0.3939], ["O", "1a", 0.0864, 0.8332, 0.6733], ["O", "1a", 0.3138, 0.572, 0.1966], ["O", "1a", 0.3931, 0.1034, 0.6814], ["O", "1a", 0.5822, 0.95, 0.1698], ["O", "1a", 0.7948, 0.4421, 0.6441], ["O", "1a", 0.9411, 0.3017, 0.1676]], "relaxed_in": "r²SCAN+U (U = 3 eV on Cu and 2.4 eV on Ni)", "before_relaxation": {"source": "a calculated one from the Alexandria database", "space_group": "R3", "cell": {"a": 5.109, "c": 13.706}, "sites": [["Cu", "3a", 0, 0, 0], ["Cu", "3a", 0, 0, 0.4908], ["Ni", "3a", 0, 0, 0.2004], ["Ir", "3a", 0, 0, 0.6916], ["O", "9b", 0.0058, 0.303, 0.5986], ["O", "9b", 0.0277, 0.6789, 0.7615]]}}, "values": {"formation_energy_eV_per_atom": -0.823, "energy_above_hull_meV_per_atom": 104, "band_gap_eV": 0.23, "gap_is_direct": true, "least_direct_gap_eV": 0.23, "density_g_per_cm3": 7.7, "volume_Å3_per_atom": 10.22, "magnetic_order": "antiferromagnetic", "kind_of_order_is_decided_in_this_method": true, "net_moment_μB_per_formula_unit": 0.0, "formation_energy_with_spin_orbit_eV_per_atom": -0.831, "band_gap_with_spin_orbit_eV": 0.09, "dimensions_of_bonding": 3, "is_polar": true, "nearest_neighbours_Å": {"Cu–O": 1.88, "Ir–O": 1.91, "Ni–O": 1.98}, "neighbours": {"Cu1 and Cu2": "6 O at 1.88 to 2.36 Å [CuO₆ octahedron, uneven bonds, angles 75 to 106°]", "Ni": "6 O at 1.98 to 2.18 Å [NiO₆ octahedron, uneven bonds, angles 79 to 102°]", "Ir": "6 O at 1.91 to 1.97 Å [IrO₆ octahedron, angles 81 to 98°]", "O1, O2 and O3": "1 Ir at 1.93 to 1.97 Å, 1 Ni at 1.99 to 2.08 Å and 2 Cu at 1.97 to 2.14 Å", "O4, O5 and O6": "1 Ir at 1.91 to 1.97 Å, 2 Cu (1 at 1.88 to 1.95 and 1 at 2.19 to 2.36 Å) and 1 Ni at 1.98 to 2.18 Å"}, "shortest_distances_of_other_pairs_Å": {"Cu–Ir": 2.76, "Cu–Ni": 2.78, "Ni–Ir": 3.63, "Cu–Cu": 3.66}, "lowest_mixture_of_other_formulas": [{"formula": "NiIrO4", "space_group": "Cmmm", "share_of_atoms": 0.6, "formation_energy_eV_per_atom": -1.003, "structure_is_from": "OQMD"}, {"formula": "CuO", "space_group": "C2/c", "share_of_atoms": 0.4, "formation_energy_eV_per_atom": -0.813, "structure_is_from": "the Materials Project"}], "energy_above_that_mixture_meV_per_atom": 104}, "notes_on_the_results": {"notes": ["The crystal's relaxation began in space group R3 with 10 atoms in the primitive cell, and didn't keep that symmetry.", "Through its 6 O, Cu1 shares a face with 1 Ir, edges with 3 Ni, and corners with 6 Cu (Cu–O–Cu 124 to 132°) and 3 Ir. Through its 6 O, Cu2 shares a face with 1 Ni, edges with 3 Ir, and corners with 6 Cu (Cu–O–Cu 124 to 132°) and 3 Ni. Through its 6 O, Ni shares a face with 1 Cu, edges with 3 Cu, and corners with 3 Cu and 6 Ir. Through its 6 O, Ir shares a face with 1 Cu, edges with 3 Cu, and corners with 3 Cu and 6 Ni.", "Occupations of the d shells' natural orbitals, out of 1 for each spin, with U = 3 eV on Cu and 2.4 eV on Ni: Cu2, majority 1.00 × 2, 0.99 × 2, 0.98 and minority 0.99 × 3, 0.96, 0.36; Cu1, majority 1.00, 0.99 × 3, 0.97 and minority 1.00, 0.99 × 2, 0.95, 0.41; Ni, majority 1.00, 0.99 × 2, 0.98, 0.97 and minority 1.00, 0.99 × 2, 0.16, 0.15.", "The electrons with a U may settle in several states, and this is the lowest that a search found in this cell. The orbitals with a U have less symmetry than the starting structure, and the atoms were free to follow.", "The crystal has moments on Ir, which has no U, and in our tests on such compounds so narrow a gap in r²SCAN+U was typically a seventh of HSE06's."]}, "run_times": {"relaxation_and_ground_state": ["The learned potential PET-OMat, first guess at the structure, which DFT may not use (10 atoms): 11 s on 4 vCPUs (AMD EPYC).", "r²SCAN+U single point (10 atoms, 98 k-points, spin-polarised): 32 s on 4 vCPUs (AMD EPYC).", "r²SCAN+U single point, 3 runs (spin-polarised, light settings): from 38 s (20 atoms, 108 k-points) to 2.9 min (10 atoms, 210 k-points) on 16 vCPUs (AMD EPYC), summing to 4.2 min.", "r²SCAN+U search for the lowest filling of the orbitals, 3 runs (spin-polarised, light settings): from 20 s (20 atoms, 18 k-points) to 1.9 min (10 atoms, 3×3×3 k-mesh) on 4 vCPUs (AMD EPYC), summing to 3.0 min.", "r²SCAN+U single point, 10 runs: from 13 s (20 atoms, 24 k-points, spin-polarised, light settings) to 1.9 min (10 atoms, 98 k-points, spin-polarised) on 4 vCPUs, summing to 5.8 min.", "r²SCAN+U single point, 56 runs (spin-polarised): from 12 s (10 atoms, 210 k-points, light settings) to 2.8 min (20 atoms, 500 k-points) on 16 vCPUs, summing to 28 min.", "r²SCAN+U relaxation, 8 runs (spin-polarised): from 52 s (10 atoms, 392 k-points, 8 steps) to 3.0 min (20 atoms, 196 k-points, 8 steps) on 16 vCPUs, summing to 12 min.", "r²SCAN+U single point with band energies, 4 runs (20 atoms, spin-polarised): from 14 s (60 k-points, bands at 12 k-points) to 2.3 min (500 k-points, bands at 305 k-points) on 16 vCPUs, summing to 5.2 min.", "r²SCAN+U+SOC single point with band energies, 2 runs (20 atoms, 60 k-points): 38 s (bands at 12 k-points) and 46 s (with a search for the band edges over many further k-points) on 16 vCPUs (AMD EPYC).", "Together these used 14 vCPU-hours."]}}